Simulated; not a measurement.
{"formula": "Ag3AlTe3", "space_group": "P2_1/c", "property": "orbital make-up of the electronic states", "method": {"name": "r²SCAN+rVV10, with Löwdin's projections of the states", "program": "our DFT code", "known_error": "In our tests on 61 crystals, our DFT code and VASP agreed within 0.05 eV on a centre and 1 point on a share nine times in ten, but another choice of orbitals often changes a share by 10 to 60% of itself, and typically moves a centre by 0.1 eV, or by 0.3 for an early metal's d and 0.7 for a metal's p."}, "notes": ["Our DFT code projects the states on free atoms' orbitals, made orthogonal by Löwdin's method, and our own script averages over energy, so counts and shares are approximate.", "A shell's centre is the mean energy of the middle 80% of its filled states, over all its element's atoms, and its marks are the means around their 10% and 90% points. Its count includes its share of the bonds, so a formally empty shell has one too.", "Energies are from the valence-band top, and states are counted down to −12 eV, or −17 for Al 3p, Te 5s and Te 5p. A shell may have gaps between its marks, so its centre is a mean and needn't be a level. Weight in a distant band can pull a mark far out, and the centre too.", "The shares of the highest filled and the lowest empty state are means over any states that are degenerate with them. Those within 0.3 eV can differ, since a flatter band nearby can outweigh that state.", "These states are calculated without spin–orbit coupling, which would split Te 5p.", "The remaining notes are on the crystal's structure and ground state.", "r²SCAN+rVV10 puts Cu's and Ag's filled d levels too high, so such a compound's gap is typically 0.6 to 1.1 eV too narrow, and can close."], "caution": "Some of these results are doubtful; see the notes after them.", "structure": {"cell": {"a": 7.274, "b": 8.186, "c": 13.581, "beta": 97.05}, "sites": [["Ag", "4e", -0.0019, 0.2228, 0.4184], ["Ag", "4e", 0.0747, 0.0519, 0.7447], ["Ag", "4e", 0.2214, 0.5745, 0.9113], ["Al", "4e", 0.3619, 0.0808, 0.0826], ["Te", "4e", 0.2516, 0.1168, 0.579], ["Te", "4e", 0.2778, 0.631, 0.7118], ["Te", "4e", 0.2736, 0.5773, 0.4148]], "relaxed_in": "r²SCAN+rVV10", "starting_structure": "a calculated one from the Alexandria database"}, "values": {"filled_shells": {"Ag 4d": {"electrons_per_atom": 9.9, "centre_eV": -3.97, "lower_mark_eV": -4.9, "upper_mark_eV": -2.7}, "Al 3p": {"electrons_per_atom": 1.8, "centre_eV": null, "lower_mark_eV": null, "upper_mark_eV": -1.3}, "Te 5s": {"electrons_per_atom": 1.7, "centre_eV": -11.14, "lower_mark_eV": -11.9, "upper_mark_eV": -6.7}, "Te 5p": {"electrons_per_atom": 4.6, "centre_eV": -2.56, "lower_mark_eV": -5.3, "upper_mark_eV": -0.6}}, "shares_within_0.3_eV_of_the_valence_band_top_percent": {"Te 5p": 74, "Ag 4d": 17, "Al 3p": 1, "Te 5s": 1, "the rest": 7}, "shares_within_0.3_eV_of_the_conduction_band_bottom_percent": {"Te 5p": 25, "Te 5s": 10, "Al 3p": 9, "Ag 4d": 3, "the rest": 53}, "shares_of_the_highest_filled_state_percent": {"Te 5p": 76, "Ag 4d": 18, "the rest": 5}, "shares_of_the_lowest_empty_state_percent": {"Te 5s": 24, "Te 5p": 21, "Ag 4d": 6, "Al 3p": 1, "the rest": 48}}, "ground_state": {"method": "r²SCAN+rVV10", "program": "our DFT code", "energy_above_hull_meV_per_atom": 98, "magnetic_order": "none"}, "notes_on_the_results": {"notes": ["Part of Al 3p lies far down, among the s bands, which pull its lower mark down to −11.3 eV, and can pull its centre too, which comes out at −5.12 eV, so neither is given as a value.", "The rest of the states lies in shells that aren't named, such as most elements' outer s, or in no orbital, as between the atoms. At the conduction-band bottom it is so large that the named shells are a poor description. Most metals' empty p shells aren't projected on, so their neighbours' counts and shares take in part of that weight.", "The remaining notes are on the crystal's structure and ground state.", "The crystal's relaxation moved far from the starting structure."]}, "run_times": {"this_property": ["Our DFT code, r²SCAN+rVV10 single point with density of states (28 atoms, 36 k-points, 280-point k-mesh for the density of states): 4.8 min on 16 vCPUs (Intel Xeon)."]}}